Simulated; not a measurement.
{"formula": "Sc4CoIn3", "space_group": "P4/mmm", "property": "magnetic ground state among collinear orders", "method": {"name": "r²SCAN", "program": "dft", "known_error": "On metals of V to Ni other than oxides and halides in our tests, it told rightly whether a magnet has a net moment or is an antiferromagnet in 82 of 96, made strong magnets' net moments 14% too large on average, and gave moments to 13 of 22 that have no magnetic order. Its competing phases and elements may have used any of our builds. Put on one zero, their energies agreed within 0.13 meV per atom in nine of ten, but about one magnetic run in fifty ended in another state."}, "notes": ["The moments are spins alone, and a site's is that within a sphere whose radius is about 0.4 of its atom's shortest bond.", "A label such as Sc1 counts that element's sites, in the structure's order.", "Moments that are too large can reverse the polarisation's sign, as they do in iron.", "r²SCAN puts the magnetic metals Cr, Fe and Co too low in energy beside many of their compounds, so one that has been made can seem unstable, most of all where that element is among its competing phases.", "In our tests r²SCAN made most magnetic metals' net moments too large, a few by over half. A weak moment can be several times too large, and even a large one may not be real."], "caution": "Some of these results are doubtful; see the notes after them.", "values": {"magnetic_order": "ferrimagnetic", "kind_of_order_is_decided_in_this_method": true, "net_moment_μB_per_formula_unit": 0.33, "magnetisation_T": 0.023, "site_moments_μB": {"Sc1": -0.12, "Sc2": -0.33, "Co": 1.59, "In1": 0.03, "In2": 0.04}, "spin_polarisation_at_fermi_level_percent": -15, "list_of_orders": [{"order": "parallel spins on Co", "energy_meV_per_magnetic_atom": -45}, {"order": "spins opposed in none of the Co–Co pairs at 3.27 Å, none at 4.62 Å and all at 15.55 Å", "energy_meV_per_magnetic_atom": -37}, {"order": "parallel spins", "energy_meV_per_magnetic_atom": 0}, {"order": "spins opposed in half of the Co–Co pairs at 3.27 Å, all at 4.62 Å and none at 15.55 Å", "energy_meV_per_magnetic_atom": 71}, {"order": "spins opposed in all of the Co–Co pairs at 3.27 Å, none at 4.62 Å and all at 15.55 Å", "energy_meV_per_magnetic_atom": 130}]}, "structure": {"cell": {"a": 3.265, "c": 15.555}, "sites": [["Sc", "2g", 0, 0, 0.0964], ["Sc", "2g", 0, 0, 0.3647], ["Co", "1c", 0.5, 0.5, 0], ["In", "1d", 0.5, 0.5, 0.5], ["In", "2h", 0.5, 0.5, 0.231]], "relaxed_in": "r²SCAN", "starting_structure": "a calculated one from the Alexandria database"}, "ground_state": {"method": "r²SCAN", "program": "dft", "energy_above_hull_meV_per_atom": 1}, "notes_on_the_results": {"notes": ["By their coarse meshes of k-points, the list's energies can be several meV off.", "The polarisation is averaged over about 0.1 eV, and is negative since it favours the minority spin.", "The sites' moments are largely cancelled by an opposed spin that is spread over the other atoms and between them.", "This is the lowest state found from nine collinear starts. The list's distances and energies, per Co, are from rougher runs with fewer k-points, on the structure relaxed from parallel spins. With the full k-points, and relaxed only where that promised a gain, the best other state whose large spins aren't parallel lies 13.0 meV per Co higher. The list leaves out further states, from +72 up."]}}